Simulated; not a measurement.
{"formula": "V5CP2", "space_group": "Pbam", "property": "optical response and colour of a metal", "method": {"name": "r²SCAN", "program": "dft", "known_error": "In our tests on 21 metals, its reflectance near 633 nm missed the measured one by 4 percentage points in the median, but by 19 to 28 in copper, TiN and AuAl₂, and in an earlier test by 38 in VN."}, "notes": ["The spectrum is that of independent particles, without local fields or spin–orbit coupling. The free electrons' damping isn't calculated, but taken as 0.1 eV. The transitions between bands are smeared by 0.1 eV, and their lifetimes, which would smooth peaks and dips, are left out.", "A reflectance is a flat surface's at normal incidence, and the colour is that of its mirror reflection in daylight. They and ε are means over polarisations. The film is free-standing and has that mean ε, and the sunlight is AM1.5G. The sphere is far smaller than the wavelength, and a value for a range is a mean over photon energy.", "The lowest plasmon is taken as the first energy at which ε₁ rises through zero with an ε₂ under 2, or under 5 if that zero is sharp. The strongest peak of energy loss can lie far higher. Over 8 eV ε₁ often grazes zero, so the plasmon can be many eV wide, and another zero could have counted. Its energy hasn't been tested against measurement."], "values": {"unscreened_plasma_energy_of_free_electrons_eV": 2.53, "least_unscreened_plasma_energy_over_polarisations_eV": 2.1, "polarisation_of_plasmon_and_onset": "along b", "lowest_plasmon_eV": 21.74, "interband_onset_eV": null, "reflectance_percent": {"450 nm": 56, "550 nm": 58, "633 nm": 59, "650 nm": 59}, "permittivity_at_633_nm": {"ε1": -0.39, "ε2": 27}, "interband_ε2": {"0.5 eV": 81, "0.75 eV": 65, "1 eV": 56, "1.25 eV": 39, "1.5 eV": 32, "2 eV": 27, "3 eV": 15, "5 eV": 11}, "plasmonic_quality_−ε1/ε2_at_633_nm": 0.01, "colour_CIELAB": {"L*": 81, "a*": 0, "b*": 2, "C*": 2}, "sunlight_absorbed_by_an_opaque_piece_percent": 39, "daylight_through_a_10_nm_film_percent": 17, "width_of_hyperbolic_range_eV": 0.0, "absorption_of_a_small_sphere_in_water_um2_per_um3": {"400 to 700 nm": 13, "700 to 1350 nm": 3.9}, "mean_interband_ε2_from_800_to_2500_nm": 53}, "structure": {"cell": {"a": 6.436, "b": 9.165, "c": 3.143}, "sites": [["V", "2a", 0, 0, 0], ["V", "4g", 0.1346, 0.3062, 0], ["V", "4h", 0.1914, 0.5641, 0.5], ["C", "2c", 0, 0.5, 0], ["P", "4h", 0.083, 0.8216, 0.5]], "relaxed_in": "r²SCAN", "starting_structure": "a calculated one from the Alexandria database"}, "ground_state": {"method": "r²SCAN", "program": "dft", "energy_above_hull_meV_per_atom": 11, "magnetic_order": "none"}, "notes_on_the_results": {"notes": ["The free electrons' plasma energy is 2.53 eV (2.5 along a, 3.0 along b and 2.1 along c). The plasmon is given for light polarised along b, where the crystal conducts best. That polarisation's ε₁ first rises through zero at 0.63 eV, but with an ε₂ of 58 that is too damped to count as a plasmon. The lowest zero that is sharp, or has little loss, is the plasmon at 21.74 eV.", "For light polarised along b, the ε₂ of the transitions between bands is already over 1 at 0.3 eV, the lowest energy that is looked at, so no onset is given. A clear window, in which it stays under 1 just above the plasmon, is looked for only where the plasmon lies under 5 eV.", "At 633 nm, by axis, ε is 2.2 + 28i along a, −4.4 + 32i along b and 0.99 + 23i along c. Depending on the polarisation, it reflects 58% along a, 63% along b and 55% along c, a contrast of 8 points.", "The absorption of a small sphere of it in water has no strong, clear peak between 0.5 and 5 eV, but rises to 42 μm² per μm³ by 5 eV. The sphere's plasmon needs ε₁ near −3.5 and a small ε₂.", "From 0.87 eV to 2.30 eV, ε₁ is negative for one polarisation and positive for another, and that is the widest of several such stretches. But to count as hyperbolic it has to be larger in size than ε₂ in both, and no such range is 0.05 eV wide. Within that stretch it comes nearest at 1.33 eV, where ε is −8.2 + 34i along a, 8.9 + 37i along b and −5.5 + 37i along c."]}, "run_times": {"this_property": ["r²SCAN single point with independent-particle optics (16 atoms, 330 k-points, 165-point k-mesh for the optics, 191 bands, k·p interpolation between the k-points): 2.2 min on 4 vCPUs (AMD EPYC)."]}}